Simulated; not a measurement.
{"formula": "NaCuZrS3", "space_group": "Cmcm", "property": "point defect", "of": {"defect": "Zr vacancy"}, "method": {"name": "r²SCAN supercell at one k-point, searched from several starting structures in PBEsol, corrected for its size, and set against HSE06's band edges", "program": "VASP 6.6.1, with our DFT code for the band edges and the permittivity, and pydefect 0.10.1 for the correction"}, "notes": ["Charges from +2 to −4 were calculated, in a supercell of 60 atoms whose images lie 9.8 Å apart. There, at one mean-value k-point, away from Γ, VASP relaxed 40 defect structures with PBEsol, and then, with r²SCAN, the best at each charge that the defect held. A relaxation stops, often at its first step in the second functional, once it is predicted to gain under 4 meV more in the first or 8 meV in the second, and that gain is counted. One that runs out of steps may have up to 50 meV left. The size correction (after Kumagai and Oba) uses a static permittivity of 10 to 69 by axis.", "At a charge of −2 or above, the vacancy's holes can bond the anions around it in many ways. So further starting structures brought those anions together, or moved one towards the empty site. The most promising new structures, if any, were also relaxed in r²SCAN, and count where it finds them clearly lower. A still lower one isn't ruled out.", "The remaining notes are on the crystal's structure and ground state.", "r²SCAN puts Cu's and Ag's filled d levels too high, so such a compound's gap is typically 0.6 to 1.1 eV too narrow, and can close."], "caution": "Some of these results are doubtful; see the notes after them.", "structure": {"cell": {"a": 3.704, "b": 12.969, "c": 9.782}, "sites": [["Na", "4c", 0, 0.2501, 0.25], ["Cu", "4c", 0, 0.5302, 0.25], ["Zr", "4a", 0, 0, 0], ["S", "4c", 0, 0.9229, 0.25], ["S", "8f", 0, 0.3693, 0.5604]], "relaxed_in": "r²SCAN", "starting_structure": "a calculated one from the Materials Project"}, "values": {"host_band_gap_eV": 1.4, "stable_charges": null, "transition_levels": [{"charges": "0/-2", "above_valence_band_eV": null, "below_conduction_band_eV": null}, {"charges": "-2/-3", "above_valence_band_eV": null, "below_conduction_band_eV": null}, {"charges": "-3/-4", "above_valence_band_eV": 0.76, "below_conduction_band_eV": 0.65}], "formation_energy_with_fermi_level_at_valence_band_top_eV": {"0": 2.46, "-1": 3.01, "-2": null, "-3": 3.75, "-4": 4.5}, "formation_energy_with_fermi_level_in_mid_gap_eV": null, "growth_for_these_energies": {"favours_the_defect": "most", "chemical_potentials_from_elements_at_0_K_eV": {"Zr": -5.41}, "in_equilibrium_with": ["solid CuS from the Materials Project", "solid ZrS₃ from the Materials Project", "solid Na₂ZrS₃ from the Materials Project"]}, "opposite_growth": {"chemical_potentials_from_elements_at_0_K_eV": {"Zr": -3.28}, "in_equilibrium_with": ["elemental Cu", "solid Na₂Cu₂Zr₃S₈ (structure by analogy)", "solid Na₂ZrS₃ from the Materials Project"], "adds_to_formation_energy_eV": 2.13}, "unpaired_electrons": {"0": 0, "-2": 0, "-3": 1, "-4": 0}}, "ground_state": {"method": "r²SCAN", "program": "our DFT code", "energy_above_hull_meV_per_atom": 0, "magnetic_order": "none"}, "notes_on_the_results": {"notes": ["Aligned by the mean electrostatic potential, HSE06's valence-band top lies 0.52 eV below r²SCAN's, and its conduction-band bottom 0.09 eV above r²SCAN's, whose gap is 0.79 eV with the supercell's settings. Unless it is said below, a deep level stays put while those edges move, so its depth changes by that edge's shift.", "At a charge of −4, its 6 nearest S (at first 2.58 to 2.64 Å away) move about 0.2 Å outwards, and its 4 nearest Cu (at first 3.09 Å away) move by under 0.05 Å on average. At a charge of −3, with one unpaired electron and 57% of the atoms' spin on two S and four Cu, its 6 nearest S (at first 2.58 to 2.64 Å away) move about 0.15 Å outwards, and its 4 nearest Cu (at first 3.09 Å away) move about 0.05 Å inwards. At a charge of 0, one S atom nearby moves 1.9 Å towards the site, and then has 2 S at 2.10 Å.", "At a charge of −2 it or the atoms near it can rearrange, but the best such structure that was found misses being stable by 0.33 eV where it comes nearest: its 6 nearest S (at first 2.58 to 2.64 Å away) move by up to 0.2 Å outwards and 0.7 Å inwards, and its 4 nearest Cu (at first 3.09 Å away) move by under 0.05 Å on average, and two S have formed a bond of 2.11 Å.", "The following capture's numbers are only for information, and aren't settled, since its level may in truth be shallow. At a charge of −4 the defect can capture a hole from the valence-band top, which frees 0.76 eV. The atoms then move, by 1.2 amu^½ Å in mass-weighted distance, and give 0.22 eV to phonons, so the emission peaks at 0.53 eV. Of that relaxation, 0.15 eV is the correction for the cell's size, mostly for the ions' polarisation beyond it. The motion and its forces are only those within the cell. They relax too little within the cell for the phonons' energy to be told from noise, but by a classical estimate the band is 0.25 eV wide at half its height at 300 K. As it came, that energy is 28 meV, for a Huang–Rhys factor of 8.0, which is only for information. The two states' parabolas cross 0.32 eV up, which is the classical barrier to capture without light. Any error in HSE06's gap passes into these energies.", "The closed shell at a charge of −2 came out unstable beside a stable open one, from whose structure it wasn't started. So a lower form or spin of it may have been missed, and its energy and levels aren't settled. That charge may be the lowest in mid-gap, so the energy there isn't settled.", "These numbers aren't settled, and are only for information. The charges that came out stable are 0, −3 and −4. With the Fermi level at the valence-band top, the formation energy came out at 5.29 eV at a charge of +1 and 3.65 eV at −2. Counted from the valence-band top, the runs put the level (0/−3) at 0.43 eV. In mid-gap the formation energy came out at 1.64 eV.", "With the Fermi level less than 0.28 eV below the conduction-band bottom its energy is below zero, so it would form until it had pushed the Fermi level back.", "The size correction reaches 1.9 eV, so the energy at a charge of −4 is less sure. The depth of the level (−3/−4) is nearly all the valence-band top's move to HSE06's and the size correction, so it may in truth be shallow. Only the nearest neighbours are listed, so longer bonds may be left out."], "on_the_method": {"known_error": "This sort of defect wasn't checked systematically, but donors' levels deeper than 0.1 eV were 0.4 eV from measured ones on average, and anion vacancies' 0.6 eV; formation energies were 0.5 eV off for Schottky and Frenkel pairs, nearly all in halides, and a like calculation of neutral oxygen vacancies was 0.8 eV off."}}, "run_times": {"this_property": ["Our DFT code, r²SCAN single point (12 atoms, 48 k-points): 5 s on 4 vCPUs (AMD EPYC).", "Our DFT code, HSE06 single point with band energies (12 atoms, 96 k-points, bands at 1 k-point): 95 s on 16 vCPUs (AMD EPYC).", "Our DFT code, r²SCAN single point with band energies (12 atoms, 96 k-points, bands at 4 k-points): 12 s on 4 vCPUs (AMD EPYC).", "Our DFT code, r²SCAN DFPT Γ-point phonons, permittivity and Born charges with their ground state (12 atoms, 120 k-points, 675-point k-mesh for the density and further k-points of its own for the field's response): 2.2 min on 16 vCPUs (AMD EPYC).", "pydefect, finite-size charge corrections, 45 runs: 2 to 7 s each on 4 vCPUs, summing to 2.0 min.", "Its runs, timed or not, include those on the perfect crystal, and any on an element, but not those behind its hull of competing phases."]}}